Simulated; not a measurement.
{"formula": "BaCrSe2F", "space_group": "P2_1/m", "property": "effective masses", "method": {"name": "r²SCAN without spin–orbit coupling or phonons, as the bare bands' conductivity masses, averaged over each edge's carriers at 300 K", "program": "The DFT code and BoltzTraP2 26.3.1", "known_error": "We have no test on magnets, whose masses depend strongly on the functional."}, "notes": ["A carrier's mass is the harmonic mean over directions.", "The distance to the next band is the least at one k-point, among the states within 0.1 eV of the edge.", "A density-of-states mass is that of one band with both spins which would hold as many carriers.", "The moments are held in their order, which a real crystal may have lost at 300 K. Another order, even of nearly the same energy, can halve or double a heavy mass.", "Coordinates of k are in the reciprocal axes of the conventional cell.", "The remaining notes are on the crystal's structure and ground state.", "r²SCAN can choose the wrong magnetic order, or give one to a crystal that really has none."], "caution": "The crystal's structure or ground state is in some doubt; see the notes after the results.", "structure": {"cell": {"a": 7.198, "b": 3.954, "c": 8.444, "beta": 106.55}, "sites": [["Ba", "2e", 0.1856, 0.25, 0.3118], ["Cr", "2e", 0.3298, 0.25, 0.8355], ["Se", "2e", 0.6629, 0.25, 0.3621], ["Se", "2e", 0.6896, 0.25, 0.9678], ["F", "2e", 0.0448, 0.25, 0.7544]], "relaxed_in": "r²SCAN", "starting_structure": "a calculated one from the Alexandria database"}, "values": {"electron_mass_mₑ": 0.97, "electron_masses_by_direction_mₑ": {"along b": 0.45, "along c": 1.2, "normal to the bc plane": 13}, "electron_density_of_states_mass_mₑ": 1.8, "effective_density_of_conduction_states_at_300_K_per_cm3": 6.2e+19, "conduction_bottom_at": "near k = (0.07, 0.25, −0.5)", "distance_to_the_next_conduction_band_of_its_spin_eV": 0.13, "distance_to_the_conduction_bottom_of_the_other_spin_eV": 0.58, "hole_mass_mₑ": 0.78, "hole_masses_by_direction_mₑ": {"along c": 0.44, "along b": 0.69, "normal to the bc plane": 9.7}, "hole_density_of_states_mass_mₑ": 0.74, "effective_density_of_valence_states_at_300_K_per_cm3": 1.6e+19, "valence_top_at": "Γ", "distance_to_the_next_valence_band_of_its_spin_eV": 0.3, "distance_to_the_valence_top_of_the_other_spin_eV": 0.2}, "ground_state": {"method": "r²SCAN", "program": "dft", "energy_above_hull_meV_per_atom": 31, "magnetic_order": "ferromagnetic", "kind_of_order_is_decided_in_this_method": false}, "notes_on_the_results": {"notes": ["The remaining notes are on the crystal's structure and ground state.", "The magnetic order is undecided, since the lowest states are too close to rank with confidence.", "The gap depends on the order: in r²SCAN and on the same k-points, another state, with opposed spins and no net moment, has a gap that is 0.06 eV wider.", "Without a U, the gap in r²SCAN of a compound with moments on an open d shell can be several times too narrow."]}, "run_times": {"this_property": ["r²SCAN single point with band energies, 7 runs (10 atoms, 168 k-points, spin-polarised): from 13 s (bands at 1 k-point) to 38 s (bands at 320 k-points) on 16 vCPUs (AMD EPYC), summing to 2.8 min.", "BoltzTraP2, band interpolation and Boltzmann transport (10 atoms, 8 bands, 623 irreducible k-points): 32 s on 4 vCPUs (AMD EPYC).", "Together these used 47 vCPU-minutes."]}}